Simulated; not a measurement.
{"formula": "Ag2CdSiSe3S", "space_group": "Cm", "property": "phonon spectrum", "method": {"name": "harmonic phonons by finite displacements in r²SCAN+rVV10", "program": "The DFT code for the forces and phonopy 4.13 for the interpolation, with our own scripts for the force constants and sums", "known_error": "In our tests of r²SCAN on insulators without moments, the highest optical frequency at Γ, without any longitudinal shift, was typically 1.3% from the measured one (91 crystals) and the entropy at 298 K 1.2% (62), with nine in ten within about 6 and 4%, but one soft polar mode was 30% too low."}, "notes": ["The force constants are from frozen waves at 6 distinct wavevectors, on a superlattice that is at least 11 Å across.", "The LO–TO splitting is from Born charges and ε∞ found by perturbation theory with r²SCAN.", "The optical frequencies at Γ are without the shift of the longitudinal modes.", "The sums over the modes are given whether or not the crystal survives to each temperature, and leave out anharmonicity and thermal expansion.", "An instability between the calculated wavevectors could be missed, as could a weak one to a uniform strain.", "The Debye temperature is that of a Debye spectrum with the same mean frequency, and can lie far from the usual one, which rests on the sound waves.", "The dispersion's lines are in the reciprocal axes of the conventional cell, and run from Γ up to the wave that doubles the primitive cell. A point with * is interpolated, which is least sure for the lowest branches, and can make a real mode imaginary. At ζ = 0 the longitudinal modes have their shift for that direction.", "Wavevectors q are in the reciprocal axes of the conventional cell. After ≡ comes the shortest equivalent one.", "The remaining notes are on the crystal's structure and ground state.", "r²SCAN+rVV10 puts Cu's and Ag's filled d levels too high, so such a compound's gap is typically 0.6 to 1.1 eV too narrow, and can close."], "structure": {"cell": {"a": 8.05, "b": 8.149, "c": 7.134, "beta": 123.69}, "sites": [["Ag", "4b", 0, 0.2303, 0], ["Cd", "2a", 0.5122, 0, 0.4839], ["Si", "2a", 1.0114, 0, 0.4836], ["Se", "2a", 0.6703, 0, 0.2408], ["Se", "4b", 0.1157, 0.2221, 0.7178], ["S", "2a", 0.1257, 0, 0.2758]], "relaxed_in": "r²SCAN+rVV10", "starting_structure": "a calculated one from the Open Quantum Materials Database"}, "values": {"has_imaginary_modes": false, "highest_frequency_cm-1": 502, "optical_frequencies_at_gamma_cm-1": [25, 28, 41, 60, 62, 72, 123, 130, 135, 157, 169, 175, 176, 179, 195, 250, 262, 266, 386, 398, 480], "highest_longitudinal_frequency_at_gamma_cm-1": 502, "frequencies_at_zone_boundary_cm-1": {"q = (1/2, 1/2, 1/2)": [11, 28, 33, 38, 50, 57, 71, 77, 101, 123, 128, 139, 151, 160, 164, 175, 182, 199, 249, 263, 266, 396, 399, 489], "q = (0, 0, 1/2)": [13, 23, 25, 32, 34, 60, 60, 62, 92, 117, 138, 140, 166, 168, 172, 172, 175, 192, 248, 260, 268, 392, 409, 492], "q = (1/2, 1/2, 0)": [17, 24, 32, 40, 46, 62, 69, 78, 95, 124, 127, 139, 157, 161, 164, 170, 180, 201, 249, 262, 267, 396, 409, 482], "q = (1, 0, 0) ≡ (0, 1, 0)": [18, 32, 36, 37, 38, 50, 51, 68, 94, 129, 134, 144, 156, 164, 165, 173, 181, 192, 249, 260, 270, 397, 412, 494], "q = (1, 0, 1/2)": [20, 30, 36, 37, 40, 50, 51, 62, 97, 126, 143, 144, 147, 162, 165, 175, 181, 193, 249, 262, 268, 406, 408, 491]}, "dispersion_cm-1": {"(ζ, 0, 0)": {"ζ = 0": [0, 0, 0, 25, 28, 41, 60, 62, 72, 130, 130, 140, 157, 171, 175, 176, 179, 195, 250, 264, 266, 386, 418, 482], "ζ = 1/4*": [12, 19, 30, 33, 35, 48, 64, 64, 70, 124, 134, 143, 157, 166, 174, 176, 177, 195, 250, 264, 268, 390, 414, 481], "ζ = 1/2*": [20, 20, 28, 40, 41, 55, 66, 69, 90, 119, 138, 141, 155, 164, 166, 175, 176, 194, 251, 262, 271, 396, 409, 482], "ζ = 3/4*": [16, 27, 32, 41, 43, 52, 61, 67, 93, 125, 137, 148, 148, 163, 167, 173, 179, 192, 250, 261, 271, 398, 410, 489], "ζ = 1": [18, 32, 36, 37, 38, 50, 51, 68, 94, 129, 134, 144, 156, 164, 165, 173, 181, 192, 249, 260, 270, 397, 412, 494]}, "(0, ζ, 0)": {"ζ = 0": [0, 0, 0, 25, 27, 42, 60, 62, 72, 123, 135, 142, 157, 169, 176, 178, 183, 195, 252, 262, 266, 398, 407, 480], "ζ = 1/4*": [10, 24, 26, 30, 38, 43, 59, 65, 75, 124, 135, 138, 155, 166, 171, 180, 181, 201, 250, 262, 265, 400, 406, 482], "ζ = 1/2*": [19, 28, 33, 40, 44, 53, 57, 77, 81, 125, 127, 138, 154, 163, 169, 177, 180, 203, 248, 261, 266, 402, 404, 486], "ζ = 3/4*": [20, 30, 36, 38, 47, 51, 54, 70, 92, 128, 129, 141, 157, 161, 168, 172, 181, 198, 248, 261, 269, 399, 410, 491], "ζ = 1": [18, 32, 36, 37, 38, 50, 51, 68, 94, 129, 134, 144, 156, 164, 165, 173, 181, 192, 249, 260, 270, 397, 412, 494]}, "(0, 0, ζ)": {"ζ = 0": [0, 0, 0, 25, 27, 41, 60, 62, 72, 126, 130, 139, 157, 169, 175, 177, 179, 196, 250, 263, 266, 386, 406, 491], "ζ = 1/8*": [10, 11, 24, 25, 30, 39, 60, 61, 72, 126, 132, 139, 158, 169, 175, 176, 178, 195, 249, 262, 266, 387, 406, 491], "ζ = 1/4*": [17, 19, 26, 31, 33, 48, 61, 61, 75, 125, 135, 138, 161, 168, 174, 175, 177, 194, 249, 261, 267, 389, 407, 491], "ζ = 3/8*": [18, 22, 23, 32, 33, 58, 60, 62, 84, 121, 138, 139, 164, 168, 172, 173, 176, 193, 248, 260, 267, 391, 408, 491], "ζ = 1/2": [13, 23, 25, 32, 34, 60, 60, 62, 92, 117, 138, 140, 166, 168, 172, 172, 175, 192, 248, 260, 268, 392, 409, 492]}}, "density_of_states": {"bin_width_cm-1": 40, "percent_of_modes": [17, 17, 4, 17, 20, 1, 12, 0, 0, 4, 5, 0, 4]}, "mean_frequency_cm-1": 164, "mean_frequency_by_element_cm-1": {"Ag": 72, "Cd": 92, "Si": 359, "Se": 152, "S": 261}, "debye_temperature_of_the_mean_frequency_K": 315, "widest_gap_cm-1": 115, "branch_groups": [{"branches": 9, "range_cm-1": [0, 101], "kinetic_energy_percent": {"Ag": 51, "Cd": 23, "Se": 21}}, {"branches": 8, "range_cm-1": [116, 183], "kinetic_energy_percent": {"Se": 69, "Ag": 15}}, {"branches": 1, "range_cm-1": [192, 203], "kinetic_energy_percent": {"Se": 76, "Cd": 15}}, {"branches": 1, "range_cm-1": [247, 252], "kinetic_energy_percent": {"S": 84, "Ag": 10}}, {"branches": 2, "range_cm-1": [259, 271], "kinetic_energy_percent": {"S": 62, "Se": 24}}, {"branches": 2, "range_cm-1": [386, 419], "kinetic_energy_percent": {"Si": 83, "Se": 15}}, {"branches": 1, "range_cm-1": [480, 502], "kinetic_energy_percent": {"Si": 61, "S": 38}}], "zero_point_energy_meV_per_atom": 30.5, "vibrational_free_energy_meV_per_atom": {"50 K": 29, "100 K": 21, "200 K": -5, "298 K": -41, "600 K": -197, "1000 K": -461}, "vibrational_entropy_J_per_K_mol_atoms": {"50 K": 8.9, "100 K": 18.1, "200 K": 31.4, "298 K": 40.3, "600 K": 57.1, "1000 K": 69.6}, "isochoric_heat_capacity_J_per_K_mol_atoms": {"50 K": 10.1, "100 K": 16.4, "200 K": 21.5, "298 K": 23.1, "600 K": 24.5, "1000 K": 24.8}, "isochoric_specific_heat_at_298_K_J_per_g_K": 0.296, "mean_on_site_force_constant_N_per_m": {"Ag": 53, "Cd": 80, "Si": 240, "Se": 135, "S": 151}, "rms_displacement_along_one_axis_at_298_K_Å": {"Ag": 0.238, "Cd": 0.165, "Si": 0.114, "Se": 0.157, "S": 0.146}, "rms_displacement_along_one_axis_at_0_K_Å": {"Ag": 0.061, "Cd": 0.05, "Si": 0.05, "Se": 0.048, "S": 0.055}, "rms_displacement_by_axis_at_298_K_Å": {"Ag": {"a": 0.245, "b": 0.25, "c": 0.225}, "Cd": {"a": 0.157, "b": 0.151, "c": 0.177}, "Si": {"a": 0.115, "b": 0.108, "c": 0.119}, "Se": {"a": 0.173, "b": 0.154, "c": 0.157}, "S": {"a": 0.122, "b": 0.162, "c": 0.129}}}, "ground_state": {"method": "r²SCAN+rVV10", "program": "dft", "energy_above_hull_meV_per_atom": 43, "magnetic_order": "none"}, "notes_on_the_results": {"notes": ["The zone's boundary is listed only where a wave doubles the cell. The softest mode there has 61% of its kinetic energy on Ag, 23% on Se and 13% on Cd. Ag moves furthest."]}, "run_times": {"this_property": ["r²SCAN+rVV10 single point, 121 runs: from 18 s (8 atoms, 288 k-points) to 69 s (16 atoms, 144 k-points) on 16 vCPUs (AMD EPYC), summing to 79 min.", "r²SCAN DFPT permittivity and Born charges with their ground state (8 atoms, 128 k-points, 432-point k-mesh for the density and further k-points of its own for the field's response): 2.3 min on 16 vCPUs (AMD EPYC).", "phonopy, phonon spectrum and thermal properties from given force constants (8 atoms): 2 s on 4 vCPUs (AMD EPYC).", "phonopy, phonon density of states from given force constants (8 atoms): 2 s on 4 vCPUs (AMD EPYC).", "phonopy, phonon dispersion from given force constants (8 atoms): 2 s on 4 vCPUs (AMD EPYC).", "Together these used 22 vCPU-hours."]}}